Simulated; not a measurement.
{"step": "O–H → H on another O, sought towards the channel's middle, in a cell of charge +1", "site": "one of the stack's own O atoms", "place": "2.7 Å into the amorphous Al₂O₃ from interface 1, SnO(001) under amorphous Al₂O₃", "stack": "amorphous Al₂O₃ on SnO(001)", "series": ["a proton's hop in amorphous Al₂O₃, towards the channel's middle, in a stack of amorphous Al₂O₃ on SnO(001), by its depth at interface 1, SnO(001) under amorphous Al₂O₃"], "model": "The clean cell has 221 atoms and is 10.7 × 10.7 Å in the plane. It repeats 15 Å of SnO and 13 Å of amorphous Al₂O₃, with no vacuum. The periodic stack has 15 Å of SnO(001), at its own lattice, and 13 Å of amorphous Al₂O₃, with two abrupt interfaces and no hydrogen. The glass was melted and quenched between the crystal's faces, with springs to keep the crystal whole, on the learned potential NEP89, and then annealed on the learned potential PET-MAD, while a restraint kept the layers from polarising along the normal. This one was chosen from 8 that r²SCAN+rVV10 relaxed, by their energies, gaps, built-in fields and odd coordinations. r²SCAN+rVV10 aged it by keeping whichever of 350 local disturbances lowered it, and relaxed its atoms and its period. Every Sn keeps its four O neighbours, and the outer ones' lone pairs face the glass. Three of those bond to Al, at 2.65 to 2.96 Å, and no other bond crosses. The disorder of so small a cell leaves a built-in field of about 0.2 V/nm in the SnO, in r²SCAN+rVV10. It is one model of many possible local structures.", "method": "Plane-wave PAW DFT in our DFT code, with waves that fade out about a cutoff of 510 eV and end at 561, the one k-point (¼, ¼, ¼) and 0.01 eV of Gaussian smearing. A model of springs sketched routes for this step, with its possible partners and the sides from which they meet. PET-MAD and another learned potential followed those, and proposed 2 routes. The meta-GGA r²SCAN took a single point at each one's top, and relaxed the ends of each, with all atoms free in a fixed lattice. It ran a climbing-image nudged elastic band of five inner images on 1 of them. The screened hybrid HSE06 then relaxed that route's ends and band again. The values in the double range-separated hybrid HISS are single points on HSE06's structures. In this stack r²SCAN has rVV10 and HSE06 has D3(BJ), and the others have no dispersion. A charge's periodic images are removed by this study's own solution of Komsa and Pasquarello's model for layered dielectrics. A band edge is the bulk's in the same functional, lined up by the potential in its layer. Every functional's start, top and end were solved with a search for lower electronic states. This is one step at one site of one model, and another mechanism can be lower. The energies have no vibrations, tunnelling or temperature.", "known_errors": "Against 10 measured activation energies of H₂'s reaction with dangling bonds and of the H's loss, with zero-point terms, HSE06 was 0.35 eV off on average (16% of their size). That missed our marks, but beat predicting no change between like cases. The others' mean misses were: HISS 0.36 eV (17%), r²SCAN 0.39 eV (18%). At the Si and Ge of a channel, its barriers counted from H₂ in the gas were on average 0.33 eV too low (21%), and its energies to free an H atom 0.48 eV too high (18%). Some of the measured barriers count from H₂ dissolved in the oxide, which could move that first error by 0.1 eV (6%) either way. Those are all in Si, SiGe, SiC or SiO₂, and no other material's, passivant's or step's energy was checked. In 162 cases drawn at random, a wider search from another seed found a top over 0.1 eV lower in r²SCAN for 11, by up to 1.05 eV (65% of its barrier). In 124 cases, VASP's r²SCAN barrier on the same structures differed by 0.01 eV on average (0.9%).", "conventions": "The reaction energy is the end's less the start's. Each is this route's own local minimum, with the reactants or the products side by side, and their lowest form can lie well under it. Atoms keep their numbers in the clean stack, but for added ones and the site's own H, which follow those, and z runs across the layers. Each near atom is given in one periodic image, so a bond may cross the cell's edge. An IAO charge is an atom's charge in our DFT code's intrinsic atomic orbitals. This thin cell's gap is wider than the bulk's, so it can hold a carrier on atoms that it would leave in a thick layer.", "bonds_in_HSE06": {"broken": ["Al99–O209", "O216–H222"], "formed": ["O179–H222"]}, "barrier_eV": {"HSE06": 0.79, "HISS": 0.86, "r²SCAN": 0.73}, "reverse_barrier_eV": {"HSE06": 2.19, "HISS": 2.33, "r²SCAN": 2.12}, "reaction_energy_eV": {"HSE06": -1.4, "HISS": -1.47, "r²SCAN": -1.39}, "agreement_of_the_functionals": {"spread_of_the_barrier": "0.13 eV, or 16% of HSE06's barrier", "all_give_the_reaction_energy_one_sign": true}, "paths": {"HSE06": {"distance_along_it_angstrom": [0.0, 0.88, 1.77, 2.78, 3.66, 4.67, 5.52], "uncorrected_energy_eV": [0.0, 0.0, 0.09, 0.84, -0.9, -1.34, -1.37], "lengths_angstrom": {"Al99–O209": [2.07, 2.86, 2.89, 2.98, 2.97, 2.9, 2.89], "O179–H222": [2.9, 2.85, 2.49, 1.36, 0.97, 0.98, 0.98], "O216–H222": [0.97, 0.97, 0.98, 1.21, 2.29, 3.05, 3.17]}}, "r²SCAN": {"distance_along_it_angstrom": [0.0, 0.73, 1.5, 2.59, 3.46, 4.38, 5.2], "uncorrected_energy_eV": [0.0, 0.02, 0.04, 0.77, -0.9, -1.33, -1.36], "lengths_angstrom": {"Al99–O209": [2.08, 2.35, 2.89, 3.0, 2.98, 2.91, 2.91], "O179–H222": [2.88, 2.81, 2.6, 1.39, 0.98, 0.98, 0.98], "O216–H222": [0.98, 0.98, 0.98, 1.22, 2.27, 3.01, 3.14]}}}, "hydrogen's_vibrations_in_r²SCAN": {"moving_atoms_with_all_others_held": ["H222"], "harmonic_modes_per_cm": {"start": [866, 896, 3436], "top": ["1280i", 1248, 1714], "end": [503, 1035, 3211]}, "zero_point_energy_to_add_eV": {"barrier": {"H": -0.139, "D": -0.098}, "reverse_barrier": {"H": -0.111, "D": -0.078}, "reaction_energy": {"H": -0.028, "D": -0.02}}}, "rates": {"about": "Estimates as (kT/h) exp(−barrier/kT), with any zero-point term above, and with no entropy or tunnelling. They are for atoms that already lie as at that end, so the supply of a reactant isn't in them. A barrier under 0.15 eV has none, nor has a path with no top between its ends, or an end that is held or that lies over a dip. The isotope ratio is from the harmonic partition functions of the modes above. An error of 0.1 eV is a factor of 18 at 125 °C, and of 6 at 400 °C.", "forward at 125 °C": {"log10_per_second": {"HSE06": 4.7, "HISS": 3.8, "r²SCAN": 5.4}, "spread_in_decades": 1.6, "rate_over_that_with_D_for_every_moving_H": 3.6}, "forward at 400 °C": {"log10_per_second": {"HSE06": 8.3, "HISS": 7.7, "r²SCAN": 8.7}, "spread_in_decades": 1.0, "rate_over_that_with_D_for_every_moving_H": 2.3}, "reverse at 125 °C": {"log10_per_second": {"HSE06": -13.4, "HISS": -15.2, "r²SCAN": -12.5}, "spread_in_decades": 2.7, "rate_over_that_with_D_for_every_moving_H": 3.0}, "reverse at 400 °C": {"log10_per_second": {"HSE06": -2.4, "HISS": -3.5, "r²SCAN": -1.9}, "spread_in_decades": 1.6, "rate_over_that_with_D_for_every_moving_H": 2.1}}, "electrons_in_HSE06": {"gap of SnO, eV": 0.24, "start": {"iao_charges": {"H222": 0.42, "O179": -0.94, "O216": -0.73}, "localised orbitals over the valence edge of SnO": [{"eV": 1.85, "spin": "both", "filling": 0.0, "largest_shares": {"H222": 0.15, "Al145": 0.06, "O216": 0.06, "Sn45": 0.05}}]}, "top": {"iao_charges": {"H222": 0.4, "O179": -0.89, "O216": -0.82}}, "end": {"iao_charges": {"H222": 0.38, "O179": -0.79, "O216": -0.88}}}, "ends_in_HSE06": {"start": [{"atom": "H222", "bonds_angstrom": {"O216": 0.974}}, {"atom": "O179", "bonds_angstrom": {"Al131": 1.683, "Al136": 1.708}, "bond_angles_degrees": [117.7]}, {"atom": "O216", "bonds_angstrom": {"H222": 0.974, "Al121": 1.929, "Al131": 2.051, "Al145": 2.177}, "bond_angles_degrees": [100.6, 101.1, 103.1, 104.9, 106.8, 137.0]}], "end": [{"atom": "H222", "bonds_angstrom": {"O179": 0.978}}, {"atom": "O179", "bonds_angstrom": {"H222": 0.978, "Al136": 1.785, "Al131": 1.83}, "bond_angles_degrees": [113.4, 120.2, 121.4]}, {"atom": "O216", "bonds_angstrom": {"Al121": 1.811, "Al131": 1.835, "Al145": 1.887}, "bond_angles_degrees": [107.4, 110.3, 138.5]}]}, "near_atoms_in_HSE06_angstrom": {"start": {"H222": [1.2, 0.28, -0.08], "O216": [0.98, 0.7, 0.77], "O179": [-1.64, 0.18, -0.61], "Al131": [-0.99, 1.23, 0.53], "Al121": [0.82, -0.76, 2.02], "O160": [-0.32, -1.92, 1.45], "Al136": [-2.82, -0.93, -0.08], "O189": [-1.56, 0.73, 2.1], "O209": [-1.27, 2.87, 0.87], "O188": [2.08, -1.96, 1.87], "Al145": [2.86, 1.71, 1.23], "Sn46": [-0.18, -1.46, -3.39], "O178": [-2.93, -1.49, 1.63], "O201": [3.64, -0.01, 0.94], "O167": [1.01, -0.15, 3.67], "O199": [-3.19, -2.37, -0.98], "O156": [2.07, 3.32, 1.69], "Al138": [3.69, -1.72, 1.37], "Al99": [-1.65, 2.42, 2.85], "O152": [3.05, 1.52, 2.98], "O215": [-4.58, -0.43, -0.35], "O184": [-0.08, 2.73, 3.64], "Sn48": [-3.04, 1.28, -3.42], "Al120": [1.77, 2.91, 3.49]}, "top, those over 0.1 Å from the start": {"H222": [0.0, 0.0, 0.0], "O216": [0.72, 0.59, 0.78], "O179": [-1.29, 0.02, -0.43], "Al131": [-1.01, 1.43, 0.57], "Al136": [-2.71, -0.92, -0.02], "O189": [-1.94, 1.03, 1.99], "O209": [-1.24, 3.05, 0.29], "Al145": [2.78, 1.67, 1.14], "Al99": [-1.85, 2.39, 3.13], "O152": [2.93, 1.47, 2.92], "O215": [-4.47, -0.35, -0.33], "O184": [-0.19, 2.66, 3.67], "Sn48": [-2.92, 1.29, -3.43], "Al120": [1.69, 2.86, 3.44]}, "end, those over 0.1 Å from the start": {"H222": [-0.96, -0.41, -1.21], "O216": [0.96, 0.78, 1.01], "O179": [-1.49, 0.02, -0.51], "Al131": [-0.76, 1.27, 0.61], "O160": [-0.4, -1.8, 1.48], "Al136": [-2.89, -0.95, 0.03], "O189": [-1.83, 0.9, 1.98], "O209": [-1.19, 2.86, 0.29], "Al145": [2.66, 1.58, 1.21], "Sn46": [-0.19, -1.3, -3.51], "O201": [3.61, -0.11, 0.98], "O167": [0.99, -0.25, 3.71], "Al99": [-1.78, 2.32, 3.07], "O184": [-0.15, 2.63, 3.69], "Sn48": [-2.98, 1.36, -3.48]}}, "run_times": ["r²SCAN relaxation in our DFT code (221 atoms): 80 s on 16 vCPUs (AMD EPYC).", "r²SCAN single point with a search for lower states in our DFT code (221 atoms): 106 s on 16 vCPUs (AMD EPYC).", "sketches of the reaction's routes from a model of springs: 4 s on 2 vCPUs (AMD EPYC).", "searches for saddles and their ends with a learned potential, and not DFT (222 atoms): 13 s on one shared H100.", "r²SCAN single point in our DFT code, 2 runs (222 atoms): 37 to 68 s each on 16 vCPUs (AMD EPYC, Intel Xeon 6975P-C).", "r²SCAN relaxation of a reaction's end in our DFT code, 4 runs (222 atoms): 205 to 240 s each on 16 vCPUs (AMD EPYC, AMD EPYC 9755, Intel Xeon).", "search of the reaction's routes with the learned potential PET-MAD (222 atoms): 655 s on 16 vCPUs (AMD EPYC).", "r²SCAN elastic band in our DFT code (222 atoms): 1,452 s on 16 vCPUs (Intel Xeon Platinum 8488C).", "r²SCAN single point with a search for lower states in our DFT code, 3 runs (222 atoms): 12 to 13 s each on one H100.", "HSE06 relaxation in our DFT code (221 atoms): 338 s on 16 vCPUs (AMD EPYC).", "HSE06 single point with a search for lower states in our DFT code (221 atoms): 36 s on one H200.", "HSE06 relaxation of a reaction's end in our DFT code, 2 runs (222 atoms): 17 to 21 s each on one H100.", "HSE06 elastic band in our DFT code (222 atoms): 89 s on one H100.", "HSE06 single point with a search for lower states in our DFT code, 3 runs (222 atoms): 36 to 37 s each on one H100.", "HISS single point with a search for lower states in our DFT code, 3 runs (222 atoms): 51 s each on one H100.", "HISS single point with a search for lower states in our DFT code (221 atoms): 60 s on one H200.", "r²SCAN displacements of hydrogen in our DFT code, 3 runs (222 atoms): 216 to 279 s each on 16 vCPUs (AMD EPYC 9755, Intel Xeon 6975P-C)."]}